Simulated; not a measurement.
{"formula": "YMgZr2Ir4", "space_group": "R-3m", "property": "Mössbauer parameters", "of": {"nucleus": "193Ir"}, "method": {"name": "r²SCAN", "program": "dft", "known_error": "These runs use the DFT code's usual PAW data, as the ground state did."}, "notes": ["The hyperfine field rests on the calculated magnetic order, leaves out its orbital and dipolar parts, which can be as large, and isn't given as a value. It has hardly been tested at this nucleus, and may be several times off.", "Spin–orbit coupling is left out, which can move the gradients at and beside Ir. In our tests it moved some heavy elements' by next to nothing, and Bi's in Bi₂Se₃ by over half.", "The gradients are those of the magnetic state, whose order, uneven filling of the orbitals or slight distortion can give a site a gradient or an asymmetry that the structure's symmetry forbids.", "The remaining notes are on the crystal's structure and ground state.", "The magnetic orders were compared without spin–orbit coupling, which is strong on Ir, and can change which is lowest."], "caution": "The crystal's structure or ground state is in some doubt; see the notes after the results.", "values": {"sites": {"Ir1": {"isomer_shift_mm_per_s": 1.02, "quadrupole_splitting_mm_per_s": 1.11, "Vzz_1e21_V_per_m2": 7.21, "asymmetry": 0, "Vzz_axis": "along c (along its bonds to Y and Zr)", "contact_hyperfine_field_T": null}, "Ir2": {"isomer_shift_mm_per_s": 1.18, "quadrupole_splitting_mm_per_s": -1.0, "Vzz_1e21_V_per_m2": -6.48, "asymmetry": 0, "Vzz_axis": "along c (along its bonds to Mg and Zr)", "contact_hyperfine_field_T": null}}, "mean_isomer_shift_mm_per_s": 1.1}, "structure": {"cell": {"a": 4.623, "c": 22.914}, "sites": [["Y", "3a", 0, 0, 0], ["Mg", "3b", 0, 0, 0.5], ["Zr", "6c", 0, 0, 0.2449], ["Ir", "6c", 0, 0, 0.1258], ["Ir", "6c", 0, 0, 0.3779]], "relaxed_in": "r²SCAN", "starting_structure": "a calculated one from the Alexandria database"}, "ground_state": {"method": "r²SCAN", "program": "dft", "energy_above_hull_meV_per_atom": 79, "magnetic_order": "ferromagnetic"}, "notes_on_the_results": {"notes": ["The parameters are for atoms at rest. Velocities are for the γ ray of 73 keV. The splitting has the sign of eQVzz, for the ground level's tabulated quadrupole moment Q of +751 mb (Stone, IAEA, INDC(NDS)-0833, 2021). A site's number counts its element's sites in the structure's order.", "At Ir1 the calculation gives a contact hyperfine field of +93.2 T, counted as positive along the crystal's net spin moment.", "At Ir2 the calculation gives a contact hyperfine field of +93.6 T, counted as positive along the crystal's net spin moment.", "By Löwdin's projections in the DFT code, Ir1's d orbitals hold 8.17 electrons, and dxy + dx²−y² − (dxz + dyz)/2 − dz² is +0.05, with z along the axis of Vzz; Ir2's d orbitals hold 8.11 electrons, and dxy + dx²−y² − (dxz + dyz)/2 − dz² is −0.04, with z along the axis of Vzz. These counts move charge from anions to cations, so they compare only between sites with like neighbours, and to about 0.03 electron. A positive imbalance makes Vzz more positive, but uneven p orbitals, which aren't counted, often outweigh it.", "The isomer shift is against Ir metal, from the density at the nucleus by a straight line that is fitted to the measured shifts of 7 sites. So few sites make the known error itself unsure, and five of them are complex ions, which we calculated in salts of our own choice.", "The remaining notes are on the crystal's structure and ground state.", "DFT often gives a metal weak moments that the real one lacks, so this one's may not be real.", "Spin–orbit coupling takes the ground state's density of states at the Fermi level from 0.39 to 0.51 per eV per atom."]}, "run_times": {"this_property": ["r²SCAN single point with electric field gradients (8 atoms, 2,916 k-points, spin-polarised): 1.7 min on 16 vCPUs (Intel Xeon).", "r²SCAN single point with electric field gradients on a coarser k-mesh as a check (8 atoms, 1,372 k-points, spin-polarised): 3.5 min on 4 vCPUs (Intel Xeon).", "r²SCAN single point (8 atoms, 784 k-points, spin-polarised): 24 s on 16 vCPUs (Intel Xeon).", "Together these used 48 vCPU-minutes."]}}